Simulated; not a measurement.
{"what": "The least recoil energy that knocks Zn off a surface, as in sputtering and in the ion step of plasma atomic layer etching", "surface": "a rearranged form of amorphous InGaZnO₄ with OH, then modified (OH replaced by Cl: 4 in the cell, or 3.4 per nm²)", "kick": "It's given to the Zn atom, along the outward normal.", "series": "Other records change the material, its ending, the modifier, its coverage, the kicked atoms or the angle.", "method": "Born–Oppenheimer molecular dynamics in plane-wave PAW DFT, with r²SCAN in VASP, a cutoff of 400 eV and no dipole correction. It has Γ alone, Gaussian smearing of 0.08 eV, whose free energy it follows, and the PAW files Cl, Ga_d, H, In_d, O and Zn.", "search": "The kicked atoms are given one common velocity, and the rest start still, at 0 K. Velocity Verlet moves them on VASP's forces, with no thermostat and a time step that keeps each move under about 0.1 Å. As bonds stretch, the electrons are solved again from spin-polarised starts, and a lower state is taken. A trial near the threshold then goes back to about where that state became the lower. The energy that it still gains is added to the outward motion of the kicked atoms and their ligands. A trial ends once the leading atom has turned back, or has come clear, with whatever it carries, by 2.5 Å more than the covalent radii's sum and at least 4 Å, or by 0.8 Å less once it's over the whole slab and pulled by under 0.2 eV/Å. One that does neither in 1.6 ps or 700 steps, or that nears the slab's next image, counts as not leaving. One that is clear counts as leaving if it has energy to spare. That is its kinetic energy along the normal, less the binding that remains and the numerical drift of the total energy, of which a hot molecule, or one with atoms that weren't kicked, is charged only its rise's share. The binding comes from the slab and the fragment calculated apart, each neutral and as it stands. Kicks are tried until one that takes it off and one that doesn't lie within 6%. That assumes that a stronger kick never does less, which can fail where the atom runs into others or can take them with it. Where that seemed likely, a weaker kick was tried too.", "limits": "This is one site and one direction, and counts only the first flight. What leaves is taken to be neutral, and the electrons stay in their lowest state that was found. Their total spin is free to change, which a real flight may be too quick for, and would then cost more. There are no vibrations, which would spread the threshold, and no spin–orbit coupling, which would lower it for a heavy open-shell atom. It isn't the ion energy at which sputtering begins, since an ion passes on only part of its energy, and that has to be turned outwards.", "check_against_measurements": "Three thresholds in r²SCAN were checked against electron-beam damage. A threshold's largest part is the energy to free an atom, which was checked by 24 elements' cohesive energies, without zero-point or spin–orbit terms. In r²SCAN those are a mean of 0.36 eV (6%) off, and the differences between elements 0.51 eV (25%), of which 94% have the right sign. The three thresholds meet the marks that were set beforehand, and those differences miss theirs, of 20%. Neither check has a surface of this sort, so it's unchecked.", "slab": "Ga₁₂In₁₂Zn₁₂Cl₄H₁₀O₅₁, over 116 Å². The slab was cut from a glass that the learned potential PET-MAD-S 1.6 quenched from the melt, and that r²SCAN+rVV10 relaxed to zero stress. Its lower part is held, and carries three split water molecules. That potential placed the water, and annealed the slab, and r²SCAN+rVV10 then chose among several forms. This is one patch of 1.2 nm² of one glass, whose sites differ from each other and from other patches'. All that, and any count in its name, describes the surface as it was first made. A further search with nothing added, on learned potentials and then in DFT, found a rearranged form, which is the start here. Its energy against the first, in eV a cell, is -0.44 in r²SCAN+rVV10, -0.20 in RPBE and -0.43 in rev-vdW-DF2. Back bonds broken: 3 Ga–O, 2 In–O and 1 Zn–O. New ones: 2 In–O, 1 Ga–O and 1 Zn–O. A real surface needn't have this form. The modified layer is the lowest, in r²SCAN+rVV10 in our DFT code, of those that learned potentials proposed after 5,394 trial structures. A plasma leaves a layer that is less ordered, and often thicker. Its lattice is r²SCAN+rVV10's, from our DFT code. Its free atoms were relaxed in r²SCAN in VASP, to a largest force of 0.04 eV/Å.", "threshold_in_r²SCAN": {"eV": 14.2, "between_eV": [13.81, 14.59], "found": "as the middle of those two kicks, to within 2.7%", "the_Zn_leaves_just_above_it_as": "ZnO"}, "the_kicked_atoms": {"about": "In r²SCAN, before the kick. Bonds are judged by distance, up to 1.25 times the covalent radii's sum, but none is counted between a compound's cations, and only one for an H on a non-metal. Bader's charges scatter by about 0.1 e between like atoms.", "kicked_mass_Da": 65.4, "depth_of_the_Zn_under_the_highest_atom_Å": 1.79, "bonds_to_the_rest_Å": {"Zn–O": [1.89, 1.94, 2.1], "Zn–Cl": [2.32]}, "in_the_way": "Going straight, a kicked Zn would pass 1.74 Å from Cl 100. They're 2.32 Å apart at rest, and their covalent radii sum to 2.24. So it probably has to squeeze past, and the threshold may not be a measure of its bonds alone.", "Bader_charges_e": {"the_kicked_Zn": 1.25, "mean_of_the_atoms_that_hold_it": {"Cl": -0.6, "O": -1.26}}, "the_slab's_gap_on_these_k_points_eV": 2.18}, "frozen_removal_energy": {"about": "The energy to take the kicked atoms far away with every atom frozen, theirs and the slab's, as single points on the r²SCAN structure. The slab and the free atoms are each neutral, and each the lowest that a few starting spins led to. The other methods start from r²SCAN's electronic states, and only rVV10 has long-range dispersion. Nothing relaxes, so it's more than a desorption energy.", "eV": {"r²SCAN": 7.68, "r²SCAN+rVV10": 7.89, "PBEsol": 7.44, "RPBE": 5.92, "HSE06": 7.79}, "the_methods": "agree that it costs energy", "spread_eV": 1.97, "spread_%_of_r²SCAN's": 25.7, "moments_in_r²SCAN_μB": {"free Zn": 0, "the slab that is left": 2.0}}, "trials_in_r²SCAN": [{"kick_eV": 11.05, "outcome": "the Zn turned back", "after_fs": 334, "steps_calculated": 225, "highest_rise_Å": 4.62, "gained_by_changes_of_spin_state_eV": 0.04, "drift_of_the_total_energy_%_of_the_kick": 3.9}, {"kick_eV": 13.81, "outcome": "the Zn turned back", "after_fs": 299, "steps_calculated": 206, "highest_rise_Å": 6.05, "gained_by_changes_of_spin_state_eV": 0.04, "drift_of_the_total_energy_%_of_the_kick": 1.1}, {"kick_eV": 14.59, "outcome": "ZnO leaves", "after_fs": 194, "steps_calculated": 136, "highest_rise_Å": 6.55, "kinetic_energy_along_the_normal_eV": 1.2, "binding_that_remains_eV": 0.06, "spare_eV": 1.04, "gained_by_changes_of_spin_state_eV": 0.06, "drift_of_the_total_energy_%_of_the_kick": 1.2}, {"kick_eV": 17.26, "outcome": "ZnO leaves", "after_fs": 123, "steps_calculated": 92, "highest_rise_Å": 5.84, "kinetic_energy_along_the_normal_eV": 4.93, "binding_that_remains_eV": 0.11, "spare_eV": 4.74, "gained_by_changes_of_spin_state_eV": 0.07, "drift_of_the_total_energy_%_of_the_kick": 0.6}], "the_slowest_flight_that_left": {"about": "In r²SCAN, after the kick of 14.59 eV. The rise, the kinetic energy and the pull are along the normal, for the centre of mass of the kicked atoms with any ligands that hung on them, less any that have broken away. Their moment is that within the PAW spheres, which hold only part of it.", "columns": ["fs", "rise_Å", "kinetic_energy_eV", "the_cell's_potential_energy_eV", "pull_back_eV_per_Å", "moment_μB"], "rows": [[8.22, 0.53, 13.78, 0.8, 2.7, 0.0], [16.91, 1.07, 12.13, 1.94, 3.04, 0.0], [24.41, 1.51, 10.93, 2.06, 2.37, 0.0], [33.41, 2.0, 9.69, 2.68, 2.67, 0.0], [43.91, 2.54, 8.06, 4.24, 3.41, 0.0], [54.41, 3.03, 6.4, 5.8, 3.47, 0.0], [66.41, 3.51, 4.88, 6.97, 2.4, 0.17], [81.41, 4.05, 3.88, 8.03, 1.57, 0.27], [96.41, 4.53, 3.12, 8.99, 1.78, 0.32], [114.41, 5.03, 2.18, 10.14, 1.87, 0.3], [135.41, 5.51, 1.32, 11.02, 1.72, 0.27], [165.41, 6.01, 0.88, 11.47, -1.36, 0.33], [192.41, 6.52, 1.23, 10.77, 1.14, 0.28]], "hardest_pull_eV_per_Å": 3.57, "at_a_rise_of_Å": 2.96, "as_ZnO_comes_clear": {"angle_from_the_normal_deg": 36, "kinetic_energy_of_its_sideways_motion_eV": 0.62, "kinetic_energy_of_its_rotation_and_vibration_eV": 0.07, "kinetic_energy_of_the_slab_eV": 2.13, "largest_move_of_an_atom_of_the_slab_Å": 1.28}}, "least_energy_of_a_particle_that_could_give_the_kick": {"about": "By the kinematics of one elastic head-on collision, from the r²SCAN threshold. They hold only for one direct hit from behind the atom, as by an electron that has crossed a thin foil, and aren't thresholds for a plasma's ions.", "an_ion_eV": {"He": 65.3, "Ne": 19.7, "Ar": 15.1, "Kr": 14.4, "Xe": 16.0}, "an_electron_keV": 322.0}, "tests_of_the_method": {"The frozen removal energy in r²SCAN on a shifted 2×2 mesh": {"eV": 7.68, "difference_eV": 0.01, "difference_%": 0.1}}, "structure": {"about": "In Å, with atoms counted from 0.", "cell": [[10.829, 0.0, 0.0], [0.318, 10.751, 0.0], [0.0, 0.0, 26.0]], "symbols": ["O", "O", "Zn", "Zn", "O", "In", "In", "O", "O", "O", "Zn", "O", "O", "In", "Ga", "Ga", "O", "O", "O", "O", "O", "Zn", "O", "In", "In", "O", "O", "O", "O", "In", "O", "In", "Zn", "O", "Ga", "Zn", "In", "O", "Zn", "O", "O", "H", "H", "O", "H", "H", "O", "H", "H", "In", "O", "O", "O", "O", "Ga", "O", "O", "Zn", "O", "O", "Ga", "O", "O", "O", "O", "Ga", "Ga", "In", "Zn", "O", "Zn", "In", "In", "Ga", "O", "O", "O", "Ga", "O", "O", "Zn", "O", "Zn", "O", "O", "O", "O", "O", "Ga", "O", "Ga", "Ga", "H", "H", "O", "H", "H", "Cl", "Cl", "Cl", "Cl"], "positions": [[8.868, 9.608, 3.05], [4.489, 2.702, 5.114], [3.717, 7.121, 3.902], [6.086, 3.032, 4.03], [6.423, 4.947, 3.963], [3.377, 4.463, 5.578], [2.622, 1.39, 5.402], [1.716, 3.176, 5.243], [3.888, 10.652, 4.162], [0.259, 7.92, 5.051], [0.766, 6.134, 4.088], [2.601, 5.678, 4.016], [10.501, 5.272, 5.447], [7.698, 0.346, 4.124], [4.83, 9.322, 5.173], [9.493, 8.29, 4.071], [5.386, 7.717, 4.442], [3.435, 8.628, 6.243], [8.09, 4.944, 6.619], [6.345, 10.305, 5.376], [8.415, 7.617, 5.45], [1.709, 9.127, 5.236], [9.246, 10.39, 5.787], [6.727, 6.307, 5.645], [10.23, 7.105, 6.838], [7.258, 2.042, 5.269], [2.184, 5.177, 7.183], [3.678, 0.929, 7.12], [9.913, 2.411, 6.734], [0.573, 3.853, 6.89], [4.987, 5.459, 6.582], [7.68, 9.351, 6.783], [4.381, 7.154, 7.381], [0.994, 0.127, 5.881], [10.218, 0.599, 6.681], [8.079, 2.971, 6.749], [5.629, 1.426, 6.6], [6.286, 7.765, 7.385], [2.419, 8.978, 7.968], [6.467, 2.804, 7.964], [10.09, 6.826, 2.95], [9.985, 6.903, 2.0], [9.552, 5.044, 5.396], [6.706, 1.677, 2.732], [6.159, 1.301, 2.038], [6.772, 5.285, 3.134], [2.513, 8.651, 3.381], [1.832, 8.44, 2.737], [3.297, 10.146, 3.561], [2.277, 5.441, 9.292], [0.554, 8.507, 7.91], [3.289, 7.324, 8.909], [10.4, 5.53, 8.218], [7.163, 5.72, 9.221], [10.258, 9.345, 9.117], [8.754, 8.323, 8.479], [6.578, 0.075, 7.968], [5.65, 4.568, 8.308], [3.026, 10.131, 9.334], [1.558, 2.376, 8.217], [2.928, 1.214, 8.875], [10.015, 0.351, 8.548], [4.241, 4.619, 9.676], [4.457, 1.676, 9.898], [8.92, 3.277, 9.192], [8.668, 4.969, 8.447], [7.093, 7.557, 9.102], [6.557, 1.267, 9.593], [4.088, 8.582, 10.174], [2.856, 8.655, 11.737], [9.216, 0.354, 11.806], [1.69, 2.68, 12.203], [10.788, 2.18, 9.556], [4.785, 3.281, 10.783], [8.253, 7.919, 11.612], [1.601, 1.31, 10.665], [10.238, 6.672, 13.001], [8.417, 3.379, 11.004], [7.5, -0.002, 10.969], [1.042, 4.075, 10.591], [10.169, 8.428, 12.302], [9.722, 2.142, 11.493], [1.884, 10.203, 11.061], [3.776, 3.313, 12.348], [6.626, 2.935, 11.019], [5.987, 8.521, 10.208], [9.142, 5.002, 11.418], [10.763, 9.619, 10.898], [8.447, 6.324, 12.529], [0.933, 4.354, 13.213], [6.975, 9.249, 11.611], [0.207, 5.387, 11.777], [0.542, 4.417, 14.092], [3.327, 8.784, 12.575], [1.242, 6.651, 10.805], [1.805, 7.302, 11.286], [4.215, 2.921, 13.117], [1.796, 0.913, 13.833], [6.836, 5.602, 13.728], [5.666, 9.591, 13.295], [9.624, 10.085, 13.835]], "held_atoms": [0, 1, 2, 3, 4, 5, 6, 7, 8, 9, 10, 11, 12, 13, 14, 15, 16, 17, 18, 19, 20, 21, 22, 23, 24, 25, 26, 27, 28, 29, 30, 31, 32, 33, 34, 35, 36, 37, 38, 39, 40, 41, 42, 43, 44, 45, 46, 47, 48], "kicked_atoms": [80], "direction_of_the_kick": [0, 0, 1], "moves_of_over_0.2_Å_by_the_end_of_the_trial_at_14.59_eV": {"O 64": [0.11, 0.26, 0.4], "Zn 70": [0.08, 0.03, 0.3], "O 74": [0.19, 0.4, 1.08], "O 76": [-1.82, 0.58, 4.19], "Ga 77": [0.11, 0.23, 0.46], "O 78": [0.03, 0.06, 0.19], "Zn 80": [-0.82, -1.74, 6.55], "O 81": [0.06, 0.11, 0.28], "O 84": [0.11, 0.16, 0.15], "O 85": [0.14, -0.07, 0.16], "O 86": [0.08, 0.28, 0.71], "O 87": [-0.09, 0.19, 0.1], "Ga 88": [-0.01, 0.36, 0.8], "O 89": [0.14, 0.14, -0.08], "Ga 90": [0.09, 0.02, 0.21], "Ga 91": [0.05, -0.19, -0.21], "H 96": [0.02, 0.23, 0.07], "Cl 97": [-0.02, 0.19, 0.25], "Cl 98": [-0.02, -0.1, 0.51], "Cl 100": [-0.29, 0.66, 1.05]}}, "run_times": ["r²SCAN relaxation in VASP (101 atoms): 1,124 s on 32 vCPUs (AMD EPYC).", "single point in VASP (r²SCAN), 6 runs (99 to 101 atoms): 200 to 1,083 s each on 32 vCPUs (AMD EPYC).", "single points of a free atom or molecule in VASP, in several spin states (r²SCAN), 3 runs (1 to 2 atoms): 25 to 458 s each on 16 vCPUs (AMD EPYC).", "a leg of a r²SCAN trajectory in VASP, 15 runs (101 atoms): 1,687 to 4,623 s each on 32 vCPUs (AMD EPYC, Intel Xeon).", "single points in VASP (r²SCAN, r²SCAN+rVV10, PBEsol, RPBE), 2 runs (100 to 101 atoms): 213 to 909 s each on 32 vCPUs (AMD EPYC).", "single points of a free atom or molecule in VASP, in several spin states (r²SCAN, r²SCAN+rVV10, PBEsol, RPBE) (1 atoms): 69 s on 16 vCPUs (AMD EPYC).", "r²SCAN single point in VASP, with Bader's charges by critic2 (101 atoms): 136 s on 32 vCPUs (AMD EPYC).", "single points in VASP (r²SCAN, HSE06), 2 runs (100 to 101 atoms): 718 to 7,655 s each on 32 vCPUs (AMD EPYC).", "single points of a free atom or molecule in VASP, in several spin states (r²SCAN, HSE06) (1 atoms): 53 s on 16 vCPUs (AMD EPYC)."]}